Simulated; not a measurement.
{"material": "amorphous Hf₇₀Y₃₀ oxide", "nominal_atomic_percent": {"Hf": 24.56, "O": 64.91, "Y": 10.53}, "how_its_cells_were_made": "The learned potential PET-MAD-S 1.6 cooled 6 melts of about 98 atoms (starting temperature 4300 to 4500 K) at 95 to 290 K/ps, with its pressure corrected to DFT's, to 45% of their starting temperature, and then to 300 K in a few ps. VASP, in r²SCAN+rVV10 without spin, then relaxed each glass's atoms and volume at 0 K. Springs kept the hot anions from pairing. So fast a quench leaves more disorder than a real glass has, and the composition may really crystallise or unmix.", "cells": 6, "density": {"method": "The volume that VASP's r²SCAN+rVV10 gave after the learned potential's quench.", "known_error": "It was 4% from the measured density (root mean square) in 45 oxide glasses and dense films.", "g_per_cm3": 8.22}, "thermal_conductivity": {"method": "Calculated by the harmonic theory of Allen and Feldman, in r²SCAN+rVV10 without spin, by our plane-wave PAW DFT code. That relaxed each cell's atoms again at its volume, to 0.003 eV/Å, and found its force constants by perturbation theory, at 500 eV and Γ. They were interpolated to 4×4×4 wavevectors, with the long-ranged forces of the Born charges. A mode's diffusivity sums its couplings to the others by the heat flux, and we gave that sum's delta function a Gaussian's standard deviation of 1.1 meV, which is four spacings of the lower half of the modes. The modes have Bose–Einstein statistics, and the structure is frozen at every temperature. Anharmonicity, the long free paths of sound waves, any electrons' heat and a film's interfaces are left out.", "known_error": "It usually reads low, and it failed its check on films. For about 55 bulk oxide glasses at room temperature, it gave a median 0.8 of the measured value, and 0.65 to 1.1 for eight in ten. About a quarter of those were measured as diffusivities, which we multiplied by our own heat capacities. For 19 oxide and nitride films the median was 0.8 too, but that range was 0.5 to 1.6, and it predicted the changes between one laboratory's films no better than assuming none. In–Zn and In–Ga–Zn oxides read 0.45 to 0.75, and no oxide of Hf or Zr could be checked. Other temperatures are nearly unchecked, and the cold values can be much lower still, as Si₃N₄'s was at 100 K.", "numerical_tests": "In tests on three to fourteen oxide cells each, other k-points, a higher cutoff or HSE06 moved the value at 300 K by under 2%. Twice the atoms moved Al₂O₃'s by 2%, and SiO₂'s by −1 ± 8%. VASP's force constants, with our own sum, agreed within 3% in two cells.", "at_300_k_w_per_m_k": 0.855, "its_standard_error_over_the_cells": 0.01, "by_cell_at_300_k_w_per_m_k": {"1": 0.861, "2": 0.792, "3": 0.886, "4": 0.874, "5": 0.86, "6": 0.857}, "thermal_diffusivity_at_300_k_mm2_per_s": 0.344, "by_temperature_w_per_m_k": {"100 K": 0.435, "150 K": 0.596, "200 K": 0.713, "250 K": 0.796, "300 K": 0.855, "400 K": 0.927, "500 K": 0.966, "600 K": 0.99}}, "minimum_thermal_conductivity": {"method": "Cahill and Pohl's formula, for comparison, with the speeds of sound from Voigt's averages of VASP's r²SCAN+rVV10 elastic constants. For those a learned potential proposed how the ions follow a strain.", "known_error": "For about 75 oxides and nitrides, the value at 300 K was a median 1.0 times the measured one, and 0.7 to 1.6 for eight in ten. Such cells' Young's moduli average about a fifth under the measured ones, so the speeds are probably a tenth low.", "longitudinal_and_transverse_speeds_km_per_s": [4.98, 2.53], "at_300_k_w_per_m_k": 0.91, "at_high_temperature_w_per_m_k": 1.0}, "thermodynamics": {"method": "Our harmonic sums over the same r²SCAN+rVV10 modes of our DFT code, at constant volume.", "known_error": "They weren't checked against measurements. They leave out anharmonicity, expansion, the glass transition and the configurational entropy.", "heat_capacity_j_per_g_k": {"100 K": 0.13, "150 K": 0.193, "200 K": 0.241, "250 K": 0.277, "300 K": 0.303, "400 K": 0.335, "500 K": 0.353, "600 K": 0.364}, "vibrational_entropy_at_300_k_j_per_k_and_mole_of_atoms": 20.8, "zero_point_energy_mev_per_atom": 64.9}, "vibrations": {"method": "Our sums over the same harmonic r²SCAN+rVV10 modes and Allen–Feldman diffusivities of our DFT code, with the cells pooled. A participation ratio is 1 where all atoms share a mode's energy equally.", "known_error": "They weren't checked against measurements. In four cells of various glasses, VASP's wavenumbers agreed within about 5 cm⁻¹ (root mean square). So small a cell describes the lowest band poorly, and overstates a localised mode's participation ratio.", "columns": ["per cent of the modes", "their mean diffusivity in mm²/s", "per cent of the conductivity at 300 K", "their mean participation ratio at Γ", "per cent of the infrared intensity at Γ, by the Born charges of every cell"], "by_wavenumber_per_cm": {"0 to 50": [1.7, 0.89, 5.8, 0.22, 0.1], "50 to 100": [8.2, 0.496, 15.1, 0.25, 0.9], "100 to 150": [11.0, 0.397, 15.9, 0.28, 1.9], "150 to 200": [9.4, 0.369, 12.3, 0.33, 3.3], "200 to 250": [8.8, 0.293, 8.8, 0.36, 7.4], "250 to 300": [7.1, 0.266, 6.2, 0.37, 12.3], "300 to 350": [7.0, 0.3, 6.5, 0.33, 17.0], "350 to 400": [7.1, 0.305, 6.2, 0.33, 17.3], "400 to 450": [7.2, 0.303, 5.9, 0.32, 11.9], "450 to 500": [6.9, 0.3, 5.1, 0.31, 7.9], "500 to 550": [6.6, 0.265, 4.0, 0.3, 6.8], "550 to 600": [5.7, 0.267, 3.2, 0.29, 4.7], "600 to 650": [3.9, 0.274, 2.0, 0.26, 3.4], "650 to 700": [3.3, 0.264, 1.5, 0.26, 1.6], "700 to 750": [3.1, 0.218, 1.0, 0.2, 1.4], "750 to 800": [2.0, 0.113, 0.3, 0.12, 1.1], "800 to 850": [0.8, 0.042, 0.0, 0.06, 0.5], "850 to 900": [0.1, 0.078, 0.0, 0.02, 0.3]}}, "dielectric_response": {"method": "Perturbation theory in r²SCAN+rVV10 by our DFT code, on a shifted 2×2×2 mesh, with the ions' part from the harmonic modes at Γ. One soft mode can dominate that part in a cell, so these are medians over every cell.", "known_error": "These weren't themselves checked against measurements. In 356 oxide cells both constants were a median 2% above those of a method in VASP, whose static constant erred by about 25% against measured oxides. That one was 1.6 to 1.8 times too high for five of nine films with much La or Zr, and only 0.4 to 0.6 of the four highest measured constants, those of Nb₂O₅, SrTa₂O₆, LaLuO₃ and a bismuth borate.", "electronic_dielectric_constant": 4.25, "static_dielectric_constant": 20.1, "mean_born_charges_e": {"Hf": 4.88, "O": -2.48, "Y": 3.89}}, "notes_on_the_results": {"remarks": ["1 of the 6 melts showed Bragg peaks at first, and ended amorphous only when cooled again, faster."]}, "run_times": ["r²SCAN+rVV10 relaxation, perturbation theory with a field and Allen–Feldman sums in our DFT code, 6 runs (97 to 102 atoms): 741 to 1,176 s each on 16 vCPUs (AMD EPYC)."]}